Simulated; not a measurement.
{"formula": "Sc4Rh2PtSn", "space_group": "R-3m", "property": "plasma frequency and Fermi velocity", "method": {"name": "r²SCAN", "program": "The DFT code and BoltzTraP2 26.3.1", "known_error": "In our tests on 28 metals, its plasma frequencies missed the measured ones by 13% in the median and were mostly too high, most of all in the magnets Fe and FeSn, at 1.7 and 2.6 times the measured."}, "notes": ["BoltzTraP2 interpolated the bands from 8570 irreducible k-points. The sums over the Fermi surface are at 300 K, without spin–orbit coupling. The plasma frequency is Drude's, unscreened. All electrons are taken to have one mean free path λ, which isn't calculated. Correlations that make electrons heavier are left out."], "structure": {"cell": {"a": 4.689, "c": 23.078}, "sites": [["Sc", "6c", 0, 0, 0.1183], ["Sc", "6c", 0, 0, 0.3698], ["Rh", "6c", 0, 0, 0.2472], ["Pt", "3a", 0, 0, 0], ["Sn", "3b", 0, 0, 0.5]], "relaxed_in": "r²SCAN", "starting_structure": "a calculated one from the Alexandria database"}, "values": {"plasma_frequency_eV": 3.54, "rms_fermi_velocity_1e5_m_per_s": 4.41, "resistivity_times_mean_free_path_1e-16_ohm_m2": 18.9, "lowest_plasma_frequency_eV": 3.42, "highest_plasma_frequency_eV": 3.6, "resistivity_times_mean_free_path_along_best_axis_1e-16_ohm_m2": 18.0, "resistivity_times_mean_free_path_along_worst_axis_1e-16_ohm_m2": 21.2}, "ground_state": {"method": "r²SCAN", "program": "dft", "energy_above_hull_meV_per_atom": 100, "magnetic_order": "none"}, "notes_on_the_results": {"notes": ["The plasma frequency is 3.60 eV in the ab plane and 3.42 along c, with a root mean square of 3.54. On their own k-mesh, these sums have 0.45 states per eV and atom at the Fermi level.", "The resistivity times λ is 18.0 × 10⁻¹⁶ Ω m² in the ab plane and 21.2 along c, with a harmonic mean of 18.9."]}, "run_times": {"this_property": ["r²SCAN single point with band energies, 2 runs (8 atoms, 338 k-points): 11 s (bands at 58 k-points) and 20 s (bands at 144 k-points) on 4 vCPUs.", "r²SCAN single point with band energies, 15 runs (8 atoms, 338 k-points): from 11 s (bands at 320 k-points) to 34 s (bands at 1,445 k-points) on 16 vCPUs, summing to 5.3 min.", "BoltzTraP2, band interpolation and Boltzmann transport, 5 runs (8 atoms): from 6 s (4 bands, 58 irreducible k-points) to 79 s (5 bands, 2,891 irreducible k-points) on 4 vCPUs (AMD EPYC), summing to 1.9 min.", "BoltzTraP2, band interpolation and Boltzmann transport (8 atoms, 5 bands, 8,570 irreducible k-points): 4.9 min on 32 vCPUs (Intel Xeon).", "Together these used 4.2 vCPU-hours."]}}